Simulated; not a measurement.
{"formula": "Sn2O3", "space_group": "C2/m", "property": "band gap under pressure", "method": {"name": "r²SCAN+rVV10, from cells of slightly less and more volume with the shape and atoms relaxed, at 0 K", "program": "dft", "known_error": "In our tests of r²SCAN on nine mostly stiff crystals without moments, the gap's dE/d ln V was on average 1.0 eV from the measured one and its dE/dP 7 meV per GPa, though a soft crystal's error per GPa can be many times that."}, "notes": ["Its molecules, chains or layers are only weakly bound to one another, so the modulus, and any slope per GPa, is rough.", "The slopes leave out spin–orbit coupling, which can change them.", "The remaining notes are on the crystal's structure and ground state.", "The gap in r²SCAN+rVV10 is typically 20 to 30% too narrow, by our tests."], "caution": "The crystal's structure or ground state is in some doubt; see the notes after the results.", "structure": {"cell": {"a": 14.534, "b": 3.213, "c": 7.874, "beta": 121.63}, "sites": [["Sn", "4i", 0.1198, 0, 0.359], ["Sn", "4i", 0.3504, 0, 0.1784], ["O", "4i", 0.1342, 0, 0.6418], ["O", "4i", 0.1802, 0, 0.0165], ["O", "4i", 0.4898, 0, 0.7292]], "relaxed_in": "r²SCAN+rVV10", "starting_structure": "a calculated one from the Alexandria database"}, "values": {"gap_slope_with_pressure_meV_per_GPa": -130, "gap_slope_with_log_volume_eV": 3.4, "least_direct_gap_slope_with_log_volume_eV": 4.16, "hydrostatic_bulk_modulus_GPa": 26.2}, "ground_state": {"method": "r²SCAN+rVV10", "program": "dft", "energy_above_hull_meV_per_atom": 122, "band_gap_eV": 1.51, "band_gap_with_spin_orbit_eV": 1.51, "magnetic_order": "none"}, "notes_on_the_results": {"notes": ["With 2% less and more volume (steps of 0.02 in ln V), and the shape and atoms relaxed, the pressure changes by +0.58 and −0.47 GPa, which is a bulk modulus of 26.2 GPa. Each 1% of volume changes a by 0.58%, b by 0.08% and c by 0.64%, and the angles too.", "The r²SCAN+rVV10 gap changes by −70 meV when squeezed and by +66 meV when stretched, so dE/d ln V is 3.40 eV and dE/dP is −129.9 meV per GPa.", "The least direct gap changes by −81 meV when squeezed and by +85 meV when stretched, so its dE/d ln V is 4.16 eV and its dE/dP is −159.2 meV per GPa.", "The remaining notes are on the crystal's structure and ground state.", "Another structure of this formula, one from OQMD in space group R-3, lies 37 meV per atom below the crystal."]}, "run_times": {"this_property": ["r²SCAN+rVV10 relaxation in a fixed cell, 9 runs (10 atoms, 225 k-points): from 9 s (1 step) to 18 s (5 steps) on 16 vCPUs (AMD EPYC), summing to 2.2 min.", "r²SCAN+rVV10 single point with band energies, 3 runs (10 atoms, 81 k-points, bands at 63 k-points): 11 to 12 s each on 4 vCPUs (AMD EPYC), summing to 34 s.", "Together these used 37 vCPU-minutes."]}}